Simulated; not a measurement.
{"material": "amorphous SiO₂/largely crystalline HfO₂ with an oxide layer of 75% Zr and 25% Na", "family": "dipole layers between amorphous silica and largely crystalline hafnia", "design": {"dopant": "Zr", "codopant": "Na", "share": 25}, "added_cations_1e14_per_cm2": {"Na": 1.81, "Zr": 5.44}, "method": "Learned potentials made this structure. NEP89 quenched the two films, and PET-MAD relaxed them, and then, with every mass set to 25 u, melted the middle of the stack at 5000 K, held it at 3200 K for 4.5 ps, cooled it to 1400 K in 9 ps and then to 100 K, and relaxed it. r²SCAN at 500 eV (PAW, Γ point, dipole correction) then relaxed it for up to 12 steps, towards 0.12 eV/Å. Atoms tagged 0 stayed where the potentials put them, and those tagged 2 moved as one body. The undoped stacks' and crystalline oxides' values were calculated beforehand in the DFT code, with the same PAW files. A threshold shift is the vacuum step of a blank, which is the same stack with a layer of HfO₂, less this stack's.", "check_against_measurements": "This method missed its check: for six elements, differences between mean shifts were 0.32 V off, where 0.25 was allowed and predicting no change gives 0.44. That supports a large change's direction, and not its size. The other quantities are unchecked. No measured shift was compared for Na. No measured shift was compared for Zr.", "limits": "There is no silicon channel, gate metal or fixed charge, and the layer was put at the interface by hand. The potentials have no explicit long-range electrostatics. PET-MAD's energies favour large dipoles more than r²SCAN's do, so it probably exaggerates differences between layers. The slab's free faces can set its gap. The melt's height is fixed by an assumed volume for each oxide, which the added thickness mostly repeats.", "note": "This is one small glass. Its step scatters from glass to glass by 0.6 to 1.2 V, depending on the layer, so only the mean of many is a prediction. A state's shares are as the DFT code divides it among the atoms, and another division would give other shares.", "zero_of_the_shifts": "The blank only adds HfO₂ to HfO₂, which should shift nothing, yet its vacuum step lies 0.26 ± 0.05 V from that of the stack with no layer, for an unknown cause. So the zero of these shifts is unsure by about that much, and those from the blank were mostly more negative than the measured ones.", "threshold_shift_of_all_cells_V": {"mean": -0.462, "standard_error": 0.076, "cells": 128, "mean_from_the_stack_with_no_layer": -0.198}, "r2SCAN": {"vacuum_step_hafnia_less_silica_eV": -2.023, "slab_gap_eV": 3.321, "highest_filled_state_shares": {"O": 0.94, "Si": 0.05, "Hf": 0.0, "Zr": 0.0, "Na": 0.02}, "lowest_empty_state_shares": {"O": 0.4, "Si": 0.0, "Hf": 0.51, "Zr": 0.09, "Na": 0.0}, "threshold_shift_V": 0.334, "largest_force_left_eV_per_angstrom": 0.057, "dopants": {"Na": {"effective_coordination_number": 4.17, "oxygen_bond_angstrom": 2.432, "share_of_its_oxygens_on_Si": 0.62, "share_of_its_oxygens_on_Hf": 0.38}, "Zr": {"effective_coordination_number": 5.21, "oxygen_bond_angstrom": 2.094, "share_of_its_oxygens_on_Si": 0.31, "share_of_its_oxygens_on_Hf": 0.62}}, "Si_O_Si_bridges": 42, "oxygens_on_one_Si": 12, "O_O_bonds": 0}, "structure_from_the_learned_potentials": {"cell_angstrom": [10.5, 10.5, 29.0], "elements": "O O O O O O O O O Si O O Si Si O Si Si Si O O O O O O O Si O O O O O Si O O O O O O O O O O Si Si Si O Si O O O Si O O O Si Si O O Si Si Si O Si O Si Si O O Si O Si Si O Hf O O O O O O O Hf Hf O O O Hf Hf O Hf O O O Hf Hf O Hf O O O Hf O O O O O O Hf O O O O Hf O O Hf O Hf Hf O O O O Hf O Hf O O O O O Hf O Hf Hf O Hf Hf O Hf O Hf O O Zr Na Zr O Zr O O O Na Zr O O O O O O O Zr Zr O O", "tags": "100100010010101110101101110110001101111000110010000000101110111110110000222121121221112121122211111112121211212221111122122112111222221221222122111111111111111111111", "positions_angstrom": [[2.149, 2.184, 10.287], [7.977, 2.748, 6.899], [0.426, 9.484, 7.481], [7.643, 7.283, 14.44], [2.584, 2.646, 5.771], [4.185, 0.449, 6.232], [9.515, 9.741, 5.294], [2.162, 4.929, 10.16], [2.039, 4.202, 7.797], [7.746, 1.691, 8.094], [8.421, 0.362, 14.304], [6.371, 1.012, 7.637], [2.285, 0.761, 9.521], [0.568, 9.525, 5.854], [4.885, 3.682, 14.365], [5.24, 4.882, 9.629], [8.35, 5.91, 13.964], [9.56, 9.828, 8.269], [6.123, 0.145, 10.434], [1.297, 8.131, 5.357], [8.732, 6.166, 10.058], [3.655, 0.005, 9.841], [8.597, 4.931, 5.657], [10.209, 10.419, 12.319], [7.402, 2.22, 9.61], [2.976, 3.53, 10.647], [0.085, 3.268, 6.269], [7.367, 7.662, 11.638], [5.61, 5.757, 10.926], [8.351, 9.051, 7.513], [9.152, 0.88, 8.099], [5.559, 10.349, 6.89], [3.363, 3.416, 12.259], [10.216, 7.993, 11.409], [2.138, 6.81, 7.533], [1.173, 10.218, 10.149], [9.29, 9.543, 9.813], [5.797, 2.366, 11.988], [9.338, 5.658, 15.319], [9.245, 4.48, 8.241], [2.243, 1.184, 7.923], [7.773, 6.522, 7.608], [8.857, 7.053, 11.395], [2.418, 7.767, 16.318], [9.147, 3.828, 6.733], [1.614, 5.299, 5.474], [4.598, 2.629, 13.092], [8.038, 7.598, 5.271], [1.598, 0.23, 5.521], [6.657, 4.666, 8.868], [1.607, 3.85, 6.279], [4.051, 5.562, 8.791], [10.165, 6.702, 6.637], [6.602, 9.758, 5.75], [6.779, 1.526, 10.965], [1.216, 6.734, 6.198], [9.947, 2.318, 13.385], [4.946, 7.238, 12.946], [5.036, 9.675, 9.722], [2.69, 1.112, 6.354], [5.731, 7.268, 11.592], [7.555, 4.508, 13.94], [9.152, 0.961, 12.995], [5.048, 8.275, 10.489], [10.413, 9.566, 10.98], [8.066, 5.465, 8.789], [4.466, 3.479, 9.952], [8.072, 1.221, 11.852], [8.619, 6.443, 6.235], [5.19, 9.317, 8.122], [2.451, 5.576, 8.545], [8.099, 9.102, 5.901], [5.587, 3.989, 21.911], [4.117, 7.49, 23.299], [2.822, 2.243, 23.674], [4.684, 7.482, 18.088], [5.264, 9.239, 23.724], [6.996, 5.734, 19.978], [8.779, 9.173, 16.457], [8.117, 3.991, 21.721], [9.753, 7.218, 17.846], [6.704, 5.739, 22.202], [1.453, 2.243, 22.199], [1.708, 2.289, 19.925], [9.531, 5.798, 19.968], [1.742, 5.77, 20.085], [1.454, 9.241, 22.196], [0.487, 5.741, 18.535], [0.015, 2.239, 23.725], [2.944, 0.394, 19.554], [7.17, 7.558, 18.073], [2.822, 9.244, 23.671], [2.821, 5.746, 23.672], [4.117, 0.49, 23.301], [8.376, 3.977, 19.607], [4.201, 2.246, 19.77], [3.172, 3.999, 19.589], [2.89, 6.31, 15.788], [1.898, 4.238, 17.971], [9.838, 4.118, 18.148], [5.723, 9.261, 18.31], [2.867, 7.491, 21.714], [9.543, 9.268, 19.457], [5.262, 5.739, 23.724], [3.465, 9.006, 16.009], [8.072, 5.742, 23.678], [6.96, 2.267, 20.078], [5.674, 2.225, 18.399], [0.337, 3.992, 21.912], [4.54, 4.036, 17.825], [0.338, 7.492, 21.911], [0.016, 9.241, 23.724], [9.368, 7.491, 23.304], [9.492, 2.204, 19.771], [0.968, 8.462, 15.975], [5.748, 5.729, 18.33], [4.257, 5.702, 19.814], [8.25, 7.224, 16.34], [4.116, 3.989, 23.302], [8.117, 0.491, 21.719], [7.015, 9.208, 20.046], [8.073, 2.243, 23.679], [8.119, 7.49, 21.72], [7.814, 0.592, 16.15], [6.09, 9.763, 16.212], [6.704, 2.242, 22.204], [1.833, 9.187, 20.105], [7.011, 0.535, 18.23], [1.968, 7.435, 17.973], [2.867, 0.492, 21.715], [5.589, 0.492, 21.912], [9.37, 0.49, 23.303], [0.338, 0.491, 21.908], [1.452, 5.743, 22.198], [3.2, 7.564, 19.637], [5.264, 2.24, 23.728], [6.705, 9.241, 22.201], [8.413, 0.492, 19.643], [5.591, 7.49, 21.911], [9.367, 3.99, 23.305], [8.073, 9.244, 23.677], [8.447, 7.538, 19.667], [2.864, 3.992, 21.717], [0.014, 5.742, 23.726], [2.623, 3.914, 15.99], [5.272, 7.699, 15.002], [10.092, 3.578, 14.858], [6.543, 5.76, 16.369], [6.622, 3.818, 15.598], [4.43, 0.443, 17.982], [9.496, 0.753, 17.616], [8.349, 2.685, 15.799], [3.188, 5.817, 13.291], [4.298, 0.459, 15.743], [5.979, 1.877, 16.263], [1.484, 0.359, 18.085], [4.314, 1.192, 13.836], [4.307, 9.29, 19.808], [3.209, 2.058, 16.21], [7.022, 3.852, 18.07], [0.699, 2.738, 16.27], [0.066, 9.344, 17.541], [0.431, 2.228, 18.218], [1.466, 4.324, 14.482], [9.208, 6.029, 12.621]]}, "structure_after_r2SCAN": {"cell_angstrom": [10.5, 10.5, 29.0], "elements": "O O O O O O O O O Si O O Si Si O Si Si Si O O O O O O O Si O O O O O Si O O O O O O O O O O Si Si Si O Si O O O Si O O O Si Si O O Si Si Si O Si O Si Si O O Si O Si Si O Hf O O O O O O O Hf Hf O O O Hf Hf O Hf O O O Hf Hf O Hf O O O Hf O O O O O O Hf O O O O Hf O O Hf O Hf Hf O O O O Hf O Hf O O O O O Hf O Hf Hf O Hf Hf O Hf O Hf O O Zr Na Zr O Zr O O O Na Zr O O O O O O O Zr Zr O O", "tags": "100100010010101110101101110110001101111000110010000000101110111110110000222121121221112121122211111112121211212221111122122112111222221221222122111111111111111111111", "positions_angstrom": [[2.163, 2.189, 10.291], [7.977, 2.748, 6.899], [0.426, 9.484, 7.481], [7.746, 7.33, 14.364], [2.584, 2.646, 5.771], [4.185, 0.449, 6.232], [9.515, 9.741, 5.294], [2.164, 4.938, 10.164], [2.039, 4.202, 7.797], [7.746, 1.691, 8.094], [8.479, 0.382, 14.231], [6.371, 1.012, 7.637], [2.317, 0.772, 9.513], [0.568, 9.525, 5.854], [4.984, 3.716, 14.305], [5.248, 4.896, 9.626], [8.451, 5.95, 13.914], [9.56, 9.828, 8.269], [6.175, 0.152, 10.419], [1.297, 8.131, 5.357], [8.762, 6.176, 10.032], [3.704, 0.049, 9.848], [8.597, 4.931, 5.657], [10.28, 10.412, 12.295], [7.414, 2.254, 9.59], [2.989, 3.539, 10.632], [0.085, 3.268, 6.269], [7.417, 7.665, 11.616], [5.622, 5.778, 10.92], [8.351, 9.051, 7.513], [9.152, 0.88, 8.099], [5.559, 10.349, 6.89], [3.412, 3.429, 12.24], [10.272, 7.992, 11.374], [2.138, 6.81, 7.533], [1.226, 10.205, 10.124], [9.319, 9.552, 9.818], [5.874, 2.405, 11.951], [9.452, 5.72, 15.256], [9.245, 4.48, 8.241], [2.243, 1.184, 7.923], [7.773, 6.522, 7.608], [8.908, 7.063, 11.357], [2.495, 7.826, 16.218], [9.147, 3.828, 6.733], [1.614, 5.299, 5.474], [4.672, 2.668, 13.038], [8.038, 7.598, 5.271], [1.598, 0.23, 5.521], [6.657, 4.666, 8.868], [1.607, 3.85, 6.279], [4.051, 5.562, 8.791], [10.165, 6.702, 6.637], [6.602, 9.758, 5.75], [6.83, 1.537, 10.936], [1.216, 6.734, 6.198], [10.022, 2.325, 13.317], [4.999, 7.279, 12.934], [5.069, 9.698, 9.717], [2.69, 1.112, 6.354], [5.777, 7.291, 11.576], [7.681, 4.534, 13.9], [9.223, 0.971, 12.928], [5.088, 8.298, 10.485], [10.471, 9.563, 10.952], [8.066, 5.465, 8.789], [4.478, 3.487, 9.942], [8.143, 1.224, 11.787], [8.619, 6.443, 6.235], [5.19, 9.317, 8.122], [2.451, 5.576, 8.545], [8.099, 9.102, 5.901], [5.734, 4.057, 21.81], [4.265, 7.558, 23.197], [2.969, 2.311, 23.572], [4.785, 7.548, 17.994], [5.411, 9.307, 23.623], [7.127, 5.803, 19.874], [8.881, 9.247, 16.392], [8.264, 4.059, 21.62], [9.853, 7.276, 17.751], [6.851, 5.807, 22.101], [1.6, 2.31, 22.098], [1.832, 2.366, 19.819], [9.664, 5.867, 19.88], [1.866, 5.83, 19.979], [1.602, 9.309, 22.095], [0.595, 5.801, 18.437], [0.162, 2.307, 23.624], [3.062, 0.467, 19.447], [7.272, 7.627, 17.986], [2.97, 9.312, 23.57], [2.968, 5.813, 23.571], [4.264, 0.557, 23.2], [8.497, 4.04, 19.501], [4.326, 2.315, 19.686], [3.289, 4.068, 19.477], [2.961, 6.366, 15.695], [2.007, 4.308, 17.863], [9.943, 4.182, 18.054], [5.839, 9.325, 18.223], [3.015, 7.559, 21.613], [9.66, 9.335, 19.356], [5.409, 5.807, 23.623], [3.537, 9.067, 15.933], [8.219, 5.81, 23.577], [7.09, 2.328, 19.98], [5.785, 2.281, 18.314], [0.484, 4.06, 21.811], [4.655, 4.094, 17.747], [0.486, 7.56, 21.81], [0.163, 9.309, 23.623], [9.515, 7.559, 23.203], [9.625, 2.272, 19.677], [1.043, 8.52, 15.874], [5.856, 5.796, 18.242], [4.378, 5.77, 19.722], [8.351, 7.311, 16.253], [4.263, 4.057, 23.201], [8.265, 0.559, 21.618], [7.143, 9.271, 19.955], [8.221, 2.311, 23.578], [8.266, 7.558, 21.619], [7.914, 0.652, 16.073], [6.181, 9.809, 16.142], [6.852, 2.309, 22.103], [1.951, 9.252, 20.0], [7.122, 0.592, 18.15], [2.061, 7.514, 17.875], [3.014, 0.559, 21.614], [5.736, 0.559, 21.811], [9.517, 0.558, 23.201], [0.486, 0.559, 21.807], [1.6, 5.811, 22.097], [3.315, 7.632, 19.529], [5.411, 2.308, 23.627], [6.852, 9.309, 22.1], [8.539, 0.564, 19.543], [5.738, 7.558, 21.81], [9.514, 4.058, 23.204], [8.22, 9.311, 23.576], [8.57, 7.6, 19.566], [3.012, 4.059, 21.616], [0.162, 5.809, 23.625], [2.706, 3.963, 15.87], [5.352, 7.714, 14.974], [10.165, 3.631, 14.747], [6.64, 5.819, 16.285], [6.714, 3.861, 15.542], [4.534, 0.513, 17.899], [9.607, 0.829, 17.527], [8.444, 2.726, 15.724], [3.228, 5.871, 13.172], [4.385, 0.507, 15.656], [6.076, 1.921, 16.188], [1.599, 0.428, 17.988], [4.394, 1.225, 13.764], [4.421, 9.359, 19.712], [3.302, 2.116, 16.118], [7.136, 3.907, 17.97], [0.786, 2.815, 16.167], [0.18, 9.415, 17.452], [0.543, 2.294, 18.111], [1.535, 4.379, 14.369], [9.295, 6.035, 12.566]]}, "run_times": ["melt and quench of 2 cells with the learned potential PET-MAD, 64 runs (165 atoms): 2,110 to 6,546 s each on 4 vCPUs (AMD EPYC, Intel Xeon).", "r²SCAN relaxation, 128 runs (165 atoms): 109 to 1,124 s each on 16 vCPUs (AMD EPYC, Intel Xeon).", "HSE06 single point, 4 runs (165 atoms): 453 to 757 s each on 16 vCPUs (AMD EPYC)."]}